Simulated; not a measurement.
{"formula": "ZnNi2IrO6", "space_group": "R3", "property": "refractive index and optical absorption", "method": {"name": "r²SCAN+U by independent particles, moved to HSE06's gap, without excitons, local fields, phonons or spin–orbit coupling", "program": "dft", "known_error": "We have no test on magnets, and in our tests on 54 other crystals with direct gaps over 1.2 eV, it missed the refractive index measured below the gap by 3% on average."}, "notes": ["Spin–orbit coupling, which is left out, may change the gap and this spectrum.", "The onsets share the error of HSE06's gap. In our tests on 44 magnetic insulators of 3d metals, HSE06 missed the measured gap, mostly an edge of absorption, by 0.7 eV on average, and was usually too wide.", "Coordinates of k are in the reciprocal axes of the conventional cell.", "The remaining notes are on the crystal's structure and ground state.", "The magnetic orders were compared without spin–orbit coupling, which is strong on Ir, and can change which is lowest.", "r²SCAN+U can choose the wrong magnetic order, or give one to a crystal that really has none."], "caution": "Some of these results are doubtful; see the notes after them.", "values": {"refractive_index_at_long_wavelengths": 3.49, "electronic_permittivity": 12.2, "refractive_index_at_589_nm": 2.55, "refractive_index_at_589_nm_by_polarisation": {"across c": 2.64, "along c": 2.38}, "birefringence_at_long_wavelengths": 0.229, "birefringence_at_589_nm": 0.26, "abbe_number": null, "onset_of_direct_absorption_at_1_per_μm_eV": 1.11, "onset_above_band_gap_eV": 0.28, "onset_of_direct_absorption_at_10_per_μm_eV": 1.19, "direct_absorption_at_589_nm_per_μm": 47, "efficiency_of_an_ideal_solar_cell_0.5_μm_thick_by_direct_absorption_percent": 21.8}, "structure": {"cell": {"a": 5.088, "c": 13.686}, "sites": [["Zn", "3a", 0, 0, 0], ["Ni", "3a", 0, 0, 0.211], ["Ni", "3a", 0, 0, 0.7186], ["Ir", "3a", 0, 0, 0.5181], ["O", "9b", 0.0068, 0.3568, 0.7834], ["O", "9b", 0.0413, 0.6736, 0.2787]], "relaxed_in": "r²SCAN+U (U = 2.4 eV on Ni)", "starting_structure": "a calculated one from the Alexandria database"}, "ground_state": {"method": "r²SCAN+U", "program": "dft", "energy_above_hull_meV_per_atom": 50, "magnetic_order": "ferrimagnetic"}, "notes_on_the_results": {"notes": ["Every transition is moved up by 0.64 eV, which makes the least direct gap 1.08 eV, as in HSE06. The band gap in HSE06 is 0.83 eV, and without phonons nothing is absorbed between the two.", "The transition across r²SCAN+U's least direct gap, at a point near k = (0, 0, 0.22), is weak: its Kane energy 2|p|²/m is 0.08 eV, as a mean over polarisations (0.12 across c and 0.00 along c). No transition at that point up to 3.0 eV higher has a mean Kane energy of 1 eV.", "The polarisations' onsets lie close together: their spread, from where one reaches 1 per μm to where all do, is 0.03 eV.", "Up to 8 eV, the mean ε₂, smoothed by 0.1 eV, has peaks of 17 at 1.4 eV and 6.8 at 6.8 eV.", "Light of 589 nm lies above the direct gap, so the index there is the real part of a complex one, which we haven't tested and which can change fast with the wavelength. The mean index doesn't rise from 656 nm to 486, where it is 2.79 and 2.12, so it has no Abbe number.", "Sunlight (AM1.5G) offers 52.9 mA/cm² above the band gap of 0.83 eV, of which a film 500 nm thick on a mirror, with no reflection at its front, absorbs 44.0 by direct transitions. With only the radiative loss of a perfect absorber with that gap, a film's efficiency would be 21.8%. That is as uncertain as the absorption near the edge.", "The shift exceeds the gap that it corrects, so the strength of the absorption near the edge is uncertain. Where that absorption is strong, the index is uncertain too, even at long wavelengths. In a magnet one shift for all transitions is crude, and those within an ion's own shell, which colour many such crystals, are missing. If p, d or f levels of Ir form a band edge, spin–orbit coupling mixes them, which can brighten a weak or forbidden transition, though not one that parity forbids.", "HSE06 can hold up moments and open a false gap in a compound of a 4d or 5d metal that is really a metal, as many ruthenates and molybdates are.", "The remaining notes are on the crystal's structure and ground state.", "The crystal has moments on Ir, which has no U, and in our tests on such compounds so narrow a gap in r²SCAN+U was typically a seventh of HSE06's."]}, "run_times": {"this_property": ["HSE06 single point with band energies, 2 runs (10 atoms, 4×4×4 k-mesh, bands at 5 k-points, spin-polarised): 35 to 38 s each on 16 vCPUs (AMD EPYC).", "PBEsol+U single point, 5 runs (10 atoms, 3×3×3 k-mesh, spin-polarised): 6 to 11 s each on 4 vCPUs, summing to 41 s.", "PBEsol+U search for the lowest filling of the orbitals (10 atoms, 3×3×3 k-mesh, spin-polarised, light settings): 10 s on 4 vCPUs (AMD EPYC).", "r²SCAN+U single point with independent-particle optics (10 atoms, 8×8×8 k-mesh, 92 bands, k·p interpolation between the k-points, spin-polarised): 39 s on 16 vCPUs (AMD EPYC).", "r²SCAN+U single point with independent-particle optics (10 atoms, 8×8×8 k-mesh, 1 k-point for the optics, 27 empty bands, spin-polarised): 45 s on 16 vCPUs (AMD EPYC).", "Together these used 45 vCPU-minutes."]}}